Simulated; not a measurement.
{"formula": "LaYAg2Sn2", "space_group": "P3m1", "property": "surface energy and work function", "of": {"face": "(1 0 -1 2)", "terminations": ["half a plane of Ag, with Sn at 1.53 Å beneath it as cut", "half a plane of Ag, with Sn at 0.24 Å beneath it as cut"]}, "method": {"name": "r²SCAN on a slab", "program": "dft", "known_error": "In our r²SCAN tests, work functions were 0.2 eV too low on average and up to 0.7 (37 faces of 16 crystals), and five elements' mean surface energies within 21% of measurement; compounds' are untested."}, "notes": ["The surface stress is rough: in our test on one face of a metal, it went from 0.8 to 1.9 N/m with the mesh and the thickness.", "The cut leaves half of one plane on each side, and a face that ends in a whole plane can have very different values.", "The slab's two sides differ, so its energy and stress are their means, and any pair of numbers is in the order of the terminations.", "The slab is bare and stoichiometric. A learned potential (PET-OMat) chose its cut and starting positions, from which r²SCAN relaxed it, with its middle held. A reconstruction may have been missed, and no other thickness was tried.", "The values leave out spin–orbit coupling."], "values": {"mean_surface_energy_J_per_m2": 1.05, "work_function_eV": [4.01, 3.47], "mean_tensile_surface_stress_averaged_over_directions_N_per_m": 0.7, "outer_atoms_move_out_from_slab_middle_A": [{"Ag": -0.68}, {"Ag": -0.58}]}, "structure": {"cell": {"a": 4.753, "c": 7.761}, "sites": [["La", "1a", 0, 0, 0], ["Y", "1a", 0, 0, 0.4971], ["Ag", "1b", "1/3", "2/3", 0.3199], ["Ag", "1c", "2/3", "1/3", 0.7715], ["Sn", "1b", "1/3", "2/3", 0.7092], ["Sn", "1c", "2/3", "1/3", 0.229]], "relaxed_in": "r²SCAN", "starting_structure": "a calculated one from the Open Quantum Materials Database", "slab": {"atoms": 60, "thickness_A": 14.1, "surface_cell": {"a": 9.51, "b": 11.31, "gamma": 90.0}}}, "ground_state": {"method": "r²SCAN", "program": "dft", "energy_above_hull_meV_per_atom": 1, "magnetic_order": "none"}, "notes_on_the_results": {"notes": ["The cut breaks 7.4 Ag–Sn (2.79 to 3.55 Å), 7.4 Y–Sn (3.20 to 3.44 Å), 6.5 La–Ag (3.27 to 3.70 Å), 6.5 Y–Ag (3.07 to 3.47 Å), 3.7 La–Sn (3.27 to 3.55 Å) and 3.7 La–Y (3.86 to 3.90 Å) bonds per nm², for the two new faces together.", "Another cut of this face gives 0.99 J/m², as the mean of its two sides."]}, "run_times": {"this_property": ["The learned potential PET-OMat, first guess at the structure, which DFT may not use (6 atoms): 13 s on 4 vCPUs (AMD EPYC).", "The learned potential PET-OMat, screening and relaxations of candidate slabs, 3 runs (at most 112 atoms): from 28 s (1 face) to 2.9 min (12 faces) on 16 vCPUs, summing to 4.2 min.", "r²SCAN relaxation in a fixed cell, 7 runs (cell with vacuum): from 21 s (12 atoms, 64 k-points, 5 steps) to 3.5 min (30 atoms, 32 k-points, 5 steps) on 16 vCPUs, summing to 12 min.", "r²SCAN single point, 8 runs: from 40 s (12 atoms, 756 k-points) to 2.6 min (60 atoms, 30 k-points, cell with vacuum) on 16 vCPUs, summing to 12 min.", "r²SCAN single point, 4 runs: from 19 s (6 atoms, 1,296 k-points) to 90 s (6 atoms, 1,380 k-points) on 4 vCPUs (AMD EPYC), summing to 3.7 min.", "Together these used 7.8 vCPU-hours.", "These runs were for 7 cuts of its faces together."]}}